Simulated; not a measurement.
{"formula": "Sr3V(BO3)3", "space_group": "R-3", "property": "orbital make-up of the electronic states", "method": {"name": "r²SCAN+U (U = 1 eV on V), with Löwdin's projections of the states", "program": "our DFT code", "known_error": "In our tests on eleven compounds of Cr to Ni, VASP's U, which acts on other orbitals than our DFT code's, gave the d states 1 to 9 points more of the valence edge, in one made the lowest empty state another band's, and moved the d states' centre up by up to 0.4 eV and the anion's p down by up to 0.6 in the five where those were compared, while another choice of orbitals often changes a share by 10 to 60% of itself."}, "notes": ["Our DFT code projects the states on free atoms' orbitals, made orthogonal by Löwdin's method, and our own script averages over energy, so counts and shares are approximate.", "A shell's centre is the mean energy of the middle 80% of its filled states, over all its element's atoms, and its marks are the means around their 10% and 90% points. Its count includes its share of the bonds, so a formally empty shell has one too.", "What a shell has below the lowest energy that is counted, as in the 2s bands of N, O and F, is left out, so its count can be short.", "Energies are from the valence-band top, and states are counted down to −12 eV. A shell may have gaps between its marks, so its centre is a mean and needn't be a level. Weight in a distant band can pull a mark far out, and the centre too.", "The U lowers the filled states of the shell that it acts on and raises the empty ones, so these figures depend on its size.", "The shares of the highest filled and the lowest empty state are means over any states that are degenerate with them. Those within 0.3 eV can differ, since a flatter band nearby can outweigh that state.", "The rest of the states lies in shells that aren't named, such as most elements' outer s, or in no orbital, as between the atoms. Most metals' empty p shells aren't projected on, so their neighbours' counts and shares take in part of that weight.", "The empty d shell of Sr is projected on for the shares, and not for the counts.", "The d shell of Sr is wide enough to take in part of the neighbours' states, so its weight in the filled states can be too high.", "The remaining notes are on the crystal's structure and ground state.", "In our tests on oxides, the gap in r²SCAN with a U missed measured ones by 0.5 eV on average, and was about as often too wide as too narrow.", "r²SCAN+U can choose the wrong magnetic order, or give one to a crystal that really has none."], "caution": "The crystal's structure or ground state is in some doubt; see the notes after the results.", "structure": {"cell": {"a": 12.002, "c": 9.068}, "sites": [["Sr", "18f", 0.0397, 0.4721, 0.306], ["V", "3a", 0, 0, 0], ["V", "3b", 0, 0, 0.5], ["B", "18f", 0.0551, 0.1875, 0.2319], ["O", "18f", 0.0099, 0.2652, 0.1838], ["O", "18f", 0.0276, 0.8796, 0.1383], ["O", "18f", 0.0486, 0.159, 0.3809]], "relaxed_in": "r²SCAN+U (U = 1 eV on V)", "starting_structure": "a guess, made by putting other elements into another crystal's structure, and relaxing or resizing it with learned potentials"}, "values": {"filled_shells": {"V 3d": {"electrons_per_atom": 3.1, "centre_eV": -2.19, "lower_mark_eV": -6.4, "upper_mark_eV": 0.0}, "B 2p": {"electrons_per_atom": 1.0, "centre_eV": -5.71, "lower_mark_eV": -6.5, "upper_mark_eV": -4.3}, "O 2p": {"electrons_per_atom": 5.1, "centre_eV": -3.97, "lower_mark_eV": -6.8, "upper_mark_eV": -2.0}}, "shares_within_0.3_eV_of_the_valence_band_top_percent": {"V 3d": 73, "O 2p": 23, "Sr 4d": 1, "B 2p": 1, "the rest": 1}, "shares_within_0.3_eV_of_the_conduction_band_bottom_percent": {"V 3d": 88, "O 2p": 9, "Sr 4d": 1, "B 2p": 1, "the rest": 2}, "shares_of_the_highest_filled_state_percent": {"V 3d": 68, "O 2p": 28, "Sr 4d": 1, "B 2p": 1, "the rest": 1}, "shares_of_the_lowest_empty_state_percent": {"V 3d": 91, "O 2p": 6, "Sr 4d": 1, "B 2p": 1, "the rest": 2}, "other_spins_edge_below_the_valence_band_top_eV": 1.56, "other_spins_edge_above_the_conduction_band_bottom_eV": 1.23, "top_and_bottom_have_opposite_spins": false}, "ground_state": {"method": "r²SCAN+U", "program": "our DFT code", "energy_above_hull_meV_per_atom": 0, "magnetic_order": "ferromagnetic", "kind_of_order_is_decided_in_this_method": false}, "notes_on_the_results": {"notes": ["The remaining notes are on the crystal's structure and ground state.", "The magnetic order is undecided, since the lowest states are too close to rank with confidence.", "The electrons with a U may settle in several states, and this is the lowest that a search found in this cell."]}, "run_times": {"this_property": ["Our DFT code, r²SCAN+U single point with density of states, 2 runs (32 atoms, 4×4×4 k-mesh, 8×8×8 k-mesh for the density of states, spin-polarised): 87 to 92 s each on 16 vCPUs (AMD EPYC).", "Of these, the runs added for the analysis of the shells (methods run: r²SCAN+U) used 23 vCPU-minutes.", "Of these, the runs added for the analysis of the band edges (methods run: r²SCAN+U) used 25 vCPU-minutes.", "A calculation may also rest on runs that weren't added for it."]}}